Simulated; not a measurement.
{"formula": "Pd13Al2", "space_group": "P-1", "property": "orbital make-up of the electronic states", "method": {"name": "r²SCAN, with Löwdin's projections of the states", "program": "our DFT code", "known_error": "In our tests on 61 crystals, our DFT code and VASP agreed within 0.05 eV on a centre and 1 point on a share nine times in ten, but another choice of orbitals often changes a share by 10 to 60% of itself, and typically moves a centre by 0.1 eV, or by 0.3 for an early metal's d and 0.7 for a metal's p."}, "notes": ["Our DFT code projects the states on free atoms' orbitals, made orthogonal by Löwdin's method, and our own script averages over energy, so counts and shares are approximate.", "A shell's centre is the mean energy of the middle 80% of its filled states, over all its element's atoms, and its marks are the means around their 10% and 90% points. Its count includes its share of the bonds, so a formally empty shell has one too.", "Energies are from the Fermi level, and states are counted down to −12 eV, or −17 for Al 3p. A shell may have gaps between its marks, so its centre is a mean and needn't be a level. Weight in a distant band can pull a mark far out, and the centre too.", "Densities of states are of both spins, and are converged to about 5%, except beside narrow peaks and in dips. Those at the Fermi level are averaged over about 0.1 eV, so beside a steep edge they take in its tail.", "The rest of the states lies in shells that aren't named, such as most elements' outer s, or in no orbital, as between the atoms. Most metals' empty p shells aren't projected on, so their neighbours' counts and shares take in part of that weight."], "values": {"filled_shells": {"Pd 4d": {"electrons_per_atom": 9.3, "centre_eV": -2.6, "lower_mark_eV": -4.7, "upper_mark_eV": -0.6}, "Al 3p": {"electrons_per_atom": 1.9, "centre_eV": -3.87, "lower_mark_eV": -5.7, "upper_mark_eV": -1.2}}, "states_at_the_fermi_level_per_eV_per_atom": 1.06, "mean_states_per_eV_per_atom_in_ranges_from_the_fermi_level": {"−1.5 to 0 eV": 1.59, "−0.3 to 0 eV": 1.48, "0 to 0.3 eV": 0.56, "0 to 1.5 eV": 0.36}, "shares_at_the_fermi_level_percent": {"Pd 4d": 92, "Al 3p": 2, "the rest": 6}, "states_at_the_fermi_level_per_eV_per_atom_of_its_element": {"Pd 4d": 1.12, "Al 3p": 0.15}}, "structure": {"cell": {"a": 6.007, "b": 6.241, "c": 6.751, "alpha": 67.96, "beta": 70.14, "gamma": 83.78}, "sites": [["Pd", "1a", 0, 0, 0], ["Pd", "2i", 0.0669, 0.7306, 0.4004], ["Pd", "2i", 0.1868, 0.2178, 0.1871], ["Pd", "2i", 0.267, 0.9357, 0.5934], ["Pd", "2i", 0.3186, 0.6639, 0.9962], ["Pd", "2i", 0.4045, 0.4019, 0.3943], ["Pd", "2i", 0.4622, 0.1362, 0.8019], ["Al", "2i", 0.1449, 0.466, 0.7806]], "relaxed_in": "r²SCAN", "starting_structure": "a calculated one from the Alexandria database"}, "ground_state": {"method": "r²SCAN", "program": "our DFT code", "energy_above_hull_meV_per_atom": 19, "magnetic_order": "none"}, "notes_on_the_results": {"notes": ["Within 1.5 eV of the Fermi level the density of states, per eV and atom and averaged over about 0.1 eV, is highest (1.76) at −1.30 eV. Within 1.5 eV of the Fermi level it is lowest (0.29) at +1.05 eV."]}, "run_times": {"this_property": ["Our DFT code, r²SCAN single point with density of states (15 atoms, 252 k-points, 1,584-point k-mesh for the density of states): 2.3 min on 16 vCPUs (AMD EPYC)."]}}